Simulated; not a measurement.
{"formula": "Na2HfTeO6", "space_group": "R-3", "property": "relaxed structure and formation energy", "method": {"name": "r²SCAN", "program": "dft", "known_error": "On oxides and halides in our tests, it missed measured formation enthalpies by 0.07 eV per atom and volumes by 1% on average. Its competing phases and elements may have used any of our builds. Put on one zero, their energies agreed within 0.13 meV per atom in nine of ten, but about one magnetic run in fifty ended in another state."}, "notes": ["A learned potential took the relaxation's first steps, and DFT finished it. No distortion of lower symmetry was looked for, except any that an order of spins or orbitals brings, so the crystal may be unstable against one.", "The values with spin–orbit coupling rest on a further run, with no atom moved. All the others leave it out.", "The hull is built from a list of measured and predicted phases of these elements, in the same method. Most of those were relaxed by a learned potential and then loosely by DFT, which in a few left the potential's cell as it was.", "In our tests the cohesive energies of 22 transition metals missed by 0.4 eV per atom on average, and a compound carries its elements' errors in proportion.", "Through its 9 O, Na shares faces with 1 Hf and 1 Te, edges with 6 Na, 3 Hf and 3 Te, and corners with 6 Na. Through its 6 O, Hf shares faces with 2 Na, edges with 6 Na, and corners with 6 Te. Through its 6 O, Te shares faces with 2 Na, edges with 6 Na, and corners with 6 Hf.", "The formation energy is relative to bcc Na, hcp Hf, trigonal Te and O₂ molecules.", "The gap in r²SCAN is typically 20 to 30% too narrow, by our tests."], "structure": {"cell": {"a": 5.504, "c": 13.571}, "sites": [["Na", "6c", 0, 0, 0.252], ["Hf", "3a", 0, 0, 0], ["Te", "3b", 0, 0, 0.5], ["O", "18f", 0.0146, 0.436, 0.2475]], "relaxed_in": "r²SCAN", "before_relaxation": {"source": "a calculated one, made by putting other elements into a structure from the Materials Project or the Crystallography Open Database and relaxing it with the learned potential PET-OMat", "space_group": "R-3", "cell": {"a": 5.555, "c": 13.704}, "sites": [["Na", "6c", 0, 0, 0.2512], ["Hf", "3a", 0, 0, 0], ["Te", "3b", 0, 0, 0.5], ["O", "18f", 0.0126, 0.4367, 0.2478]]}}, "values": {"formation_energy_eV_per_atom": -2.264, "energy_above_hull_meV_per_atom": 0, "cohesive_energy_eV_per_atom": 5.05, "band_gap_eV": 3.72, "gap_is_direct": false, "least_direct_gap_eV": 3.84, "density_g_per_cm3": 6.27, "volume_Å3_per_atom": 11.87, "magnetic_order": "none", "formation_energy_with_spin_orbit_eV_per_atom": -2.256, "band_gap_with_spin_orbit_eV": 3.73, "least_direct_gap_with_spin_orbit_eV": 3.84, "dimensions_of_bonding": 3, "is_polar": false, "nearest_neighbours_Å": {"Te–O": 1.91, "Hf–O": 2.06, "Na–O": 2.36}, "neighbours": {"Na": "9 O (3 at 2.36, 3 at 2.76 and 3 at 2.83 Å) [3 more O at 3.15 Å]", "Hf": "6 O at 2.06 Å [HfO₆ octahedron]", "Te": "6 O at 1.91 Å [TeO₆ octahedron]", "O": "1 Te at 1.91 Å, 1 Hf at 2.06 Å (Te–O–Hf 157°) and 3 Na (1 at 2.36, 1 at 2.76 and 1 at 2.83 Å)"}, "shortest_distances_of_other_pairs_Å": {"Na–Hf": 3.36, "Na–Na": 3.87}, "lowest_mixture_of_other_formulas": [{"formula": "Na2TeO4", "space_group": "P4_122", "share_of_atoms": 0.7, "formation_energy_eV_per_atom": -1.558, "structure_is_by_analogy": true}, {"formula": "HfO2", "space_group": "P2_1/c", "share_of_atoms": 0.3, "formation_energy_eV_per_atom": -3.802, "structure_is_from": "the Materials Project"}], "energy_above_that_mixture_meV_per_atom": -33}, "notes_on_the_results": {"notes": ["Another structure of this formula, one from OQMD in space group P2_1/c, lies 5 meV per atom below the crystal, which counts as a tie, and has nearly the same volume.", "The relaxed crystal is itself among the listed phases, one from OQMD.", "No moments survive from a start with parallel spins.", "The band gap is indirect, from Γ to the zone-boundary point k = (0, 0.5, 1). The least direct gap lies at the zone-boundary point k = (0, 0.5, 1). Here k is in the reciprocal axes of the conventional cell."]}, "run_times": {"relaxation_and_ground_state": ["The learned potential PET-MAD, first guess at the structure, which DFT may not use (10 atoms): 14 s on 4 vCPUs (AMD EPYC).", "r²SCAN single point, 3 runs (10 atoms): from 4 s (4×4×4 k-mesh, spin-polarised) to 5 s (7×7×7 k-mesh) on 4 vCPUs (Intel Xeon 6975P-C), summing to 13 s.", "r²SCAN relaxation (10 atoms, 4×4×4 k-mesh, 6 steps): 6 s on 4 vCPUs (Intel Xeon 6975P-C).", "r²SCAN single point with band energies, 2 runs (10 atoms, 4×4×4 k-mesh): 9 s (bands at 12 k-points) and 13 s (bands at 89 k-points) on 4 vCPUs (Intel Xeon).", "r²SCAN+SOC single point with band energies (10 atoms, 4×4×4 k-mesh, bands at 9 k-points): 29 s on 4 vCPUs (AMD EPYC 7R43).", "Together these used 5.6 vCPU-minutes."]}}